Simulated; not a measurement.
{"formula": "Rb2Cd2Te2S", "space_group": "C2/m", "property": "effective masses", "method": {"name": "r²SCAN+rVV10 without spin–orbit coupling or phonons, as the bare bands' conductivity masses, averaged over each edge's carriers at 300 K", "program": "The DFT code and BoltzTraP2 26.3.1", "known_error": "In our tests against HSE06 with spin–orbit coupling, r²SCAN's mean masses were 8% off for the electrons of 12 semiconductors and 13% off for the holes of nine, which were mostly too light."}, "notes": ["A carrier's mass is the harmonic mean over directions.", "The distance to the next band is the least at one k-point, among the states within 0.1 eV of the edge.", "Spin–orbit coupling on its heavy atoms can change the masses markedly.", "The remaining notes are on the crystal's structure and ground state.", "The gap in r²SCAN+rVV10 is typically 20 to 30% too narrow, by our tests.", "With spin–orbit coupling a gap in r²SCAN+rVV10 is usually too narrow, so it needn't be nearer the real one than the gap without."], "values": {"electron_mass_mₑ": 0.28, "electron_masses_by_direction_mₑ": {"along b": 0.2, "at 8° from the normal to the bc plane": 0.27, "at 8° from c": 0.47}, "electron_density_of_states_mass_mₑ": 0.33, "effective_density_of_conduction_states_at_300_K_per_cm3": 4.7e+18, "conduction_bottom_at": "Γ", "distance_to_the_next_conduction_band_eV": 0.76, "hole_mass_mₑ": 0.83, "hole_masses_by_direction_mₑ": {"along b": 0.33, "at 9° from the normal to the ab plane": 2.9, "at 9° from a": 4.5}, "hole_density_of_states_mass_mₑ": 1.6, "effective_density_of_valence_states_at_300_K_per_cm3": 5.2e+19, "valence_top_at": "Γ", "distance_to_the_next_valence_band_eV": 0.05}, "structure": {"cell": {"a": 14.505, "b": 4.582, "c": 8.485, "beta": 121.46}, "sites": [["Rb", "4i", 0.4461, 0, 0.6903], ["Cd", "4i", 0.1898, 0, 0.0766], ["Te", "4i", 0.1851, 0, 0.7252], ["S", "2a", 0, 0, 0]], "relaxed_in": "r²SCAN+rVV10", "starting_structure": "a calculated one from the Alexandria database"}, "ground_state": {"method": "r²SCAN+rVV10", "program": "dft", "energy_above_hull_meV_per_atom": 3, "magnetic_order": "none"}, "run_times": {"this_property": ["r²SCAN+rVV10 single point with band energies, 2 runs (7 atoms, 45 k-points): 14 s (bands at 53 k-points) and 22 s (bands at 64 k-points) on 4 vCPUs (Intel Xeon).", "r²SCAN+rVV10 single point with band energies, 4 runs (7 atoms, 45 k-points): from 8 s to 13 s (both of those: bands at 320 k-points) on 16 vCPUs, summing to 40 s.", "BoltzTraP2, band interpolation and Boltzmann transport (7 atoms, 4 bands, 579 irreducible k-points): 27 s on 4 vCPUs (AMD EPYC).", "Together these used 15 vCPU-minutes."]}}